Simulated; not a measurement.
{"formula": "Cs3TlCa2Cl9", "space_group": "P-3m1", "property": "band gap", "method": {"name": "HSE06, without phonons or spin–orbit coupling, but for the values that name the coupling", "program": "dft", "known_error": "We have no test on such magnets, and in our tests on 44 magnetic insulators of 3d metals HSE06 missed the measured gap by 0.7 eV on average."}, "notes": ["Whether the gap is direct is judged in the zone of the magnetic cell, which is twice as large as the crystal's primitive cell and folds its bands.", "That is with the moments along c, and is only an estimate, since a magnet's band edges may be other states in the two methods.", "The remaining notes are on the crystal's structure and ground state.", "r²SCAN+rVV10 can choose the wrong magnetic order, or give one to a crystal that really has none."], "caution": "The crystal's structure or ground state is in some doubt; see the notes after the results.", "structure": {"cell": {"a": 7.659, "c": 9.387}, "sites": [["Cs", "1a", 0, 0, 0], ["Cs", "2d", "1/3", "2/3", 0.3374], ["Tl", "1b", 0, 0, 0.5], ["Ca", "2d", "1/3", "2/3", 0.8394], ["Cl", "3e", 0.5, 0, 0], ["Cl", "6i", 0.1697, 0.8303, 0.671]], "relaxed_in": "r²SCAN+rVV10", "starting_structure": "a calculated one from the Alexandria database"}, "values": {"band_gap_eV": 0.91, "gap_type": "indirect", "least_direct_gap_eV": 1.05, "band_gap_with_spin_orbit_eV": 0.91, "sizes_of_the_largest_moments_within_atomic_spheres_μB": {"Tl": 0.31}}, "ground_state": {"method": "r²SCAN+rVV10", "program": "dft", "energy_above_hull_meV_per_atom": 53, "band_gap_eV": 0.36, "band_gap_with_spin_orbit_eV": 0.37, "magnetic_order": "antiferromagnetic"}, "notes_on_the_results": {"notes": ["Spin–orbit coupling doesn't change the gap in r²SCAN+rVV10 on this structure, and so is taken not to change HSE06's.", "The coupling changes the ground state's gap by at most a third, and on average narrows its direct gaps by under a third of the least one, so the bands are taken not to be inverted by it.", "The remaining notes are on the crystal's structure and ground state.", "By the formula's charges, its Tl has a partly filled s shell, so in the real crystal those ions may split into two valences, and have no moments. In our tests the lowest forms of BaBiO₃, SrBiO₃ and BiO₂ had two Bi sites and no moments."]}, "run_times": {"this_property": ["HSE06 single point with band energies (30 atoms, 8 k-points, bands at 6 k-points, spin-polarised): 3.1 min on 32 vCPUs (Intel Xeon)."]}}